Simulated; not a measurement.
{"formula": "InSbSe", "space_group": "Pm", "property": "self-trapping of a carrier as a small polaron", "of": {"carrier": "hole"}, "method": {"name": "r²SCAN+rVV10 supercell at one k-point, searched from several distortions in PBEsol, with the carrier's self-interaction avoided by taking its energy from an orbital of the distorted, neutral cell and its forces from a run with a twentieth of it", "program": "VASP 6.6.1, with our DFT code for the permittivities", "known_error": "In 34 cases in oxides and halides, of which only three were free holes, it agreed with measurement on whether a carrier traps itself."}, "notes": ["Only a few of the crystal's bonds and sites were distorted, so a trap elsewhere isn't ruled out.", "The values leave out spin–orbit coupling.", "The remaining notes are on the crystal's structure and ground state.", "Without spin–orbit coupling, a narrow gap in r²SCAN+rVV10 of a compound of Sb, Te, Hg or Tl can be too wide as well as too narrow."], "values": {"trapping_energy_eV": 0.0}, "structure": {"cell": {"a": 6.799, "b": 4.072, "c": 7.56, "beta": 106.9}, "sites": [["In", "1a", 0, 0, 0], ["In", "1b", 0.4662, 0.5, 0.0224], ["Sb", "1a", 0.2002, 0, 0.3854], ["Sb", "1b", 0.4986, 0.5, 0.401], ["Se", "1a", 0.5966, 0, 0.864], ["Se", "1b", 0.0806, 0.5, 0.8069]], "relaxed_in": "r²SCAN+rVV10", "starting_structure": "a calculated one from the Alexandria database"}, "ground_state": {"method": "r²SCAN+rVV10", "program": "our DFT code", "energy_above_hull_meV_per_atom": 29, "magnetic_order": "none"}, "notes_on_the_results": {"notes": ["The supercell has 48 atoms, and its images lie 11.8 Å apart. In that cell, at one mean-value k-point, away from Γ, VASP relaxed six starting distortions with PBEsol, in which none bound the hole, and then the likeliest of them with r²SCAN+rVV10. In r²SCAN+rVV10, at that k-point, the undistorted cell's highest filled orbital is 38% on Sb, 37% on Se and 25% on In, counting only what lies within spheres about the atoms.", "No self-trapped hole was found. From the likeliest starting structure it spread too far to count as localised in both functionals, even when the forces that it exerts on the atoms were artificially increased. So the trapping energy is given as 0. A large polaron, wider than the cell, isn't ruled out.", "A starting distortion around a single atom was calculated for Sb, Se and In. A lower state may have been missed, since the starting structures covered one of the two sites of In, one of the two sites of Se and one of the two sites of Sb."]}, "run_times": {"this_property": ["Our DFT code, r²SCAN single point, 2 runs (6 atoms): 9 s (50 k-points) and 12 s (200 k-points) on 4 vCPUs (AMD EPYC).", "Our DFT code, r²SCAN single point with band energies, 2 runs (6 atoms, 50 k-points): 8 s (bands at 32 k-points) and 22 s (bands at 103 k-points) on 4 vCPUs (AMD EPYC).", "Our DFT code, r²SCAN DFPT Γ-point phonons, permittivity and Born charges with their ground state (6 atoms, 120 k-points, further k-points of its own for the field's response): 2.1 min on 16 vCPUs (AMD EPYC)."]}}